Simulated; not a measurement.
{"formula": "Pd5Au2Al", "space_group": "I4/mmm", "property": "Mössbauer parameters", "of": {"nucleus": "197Au"}, "method": {"name": "r²SCAN", "program": "dft", "known_error": "Those of linear gold(I) were 11 to 38% too small, and those of square-planar gold(III) up to 1.9 mm/s off, most of all where the measured one is near zero."}, "notes": ["Spin–orbit coupling is left out, which can move the gradients at and beside Au. In our tests it moved some heavy elements' by next to nothing, and Bi's in Bi₂Se₃ by over half."], "structure": {"cell": {"a": 3.983, "c": 15.452}, "sites": [["Pd", "2a", 0, 0, 0], ["Pd", "8g", 0, 0.5, 0.1172], ["Au", "4e", 0, 0, 0.2497], ["Al", "2b", 0, 0, 0.5]], "relaxed_in": "r²SCAN", "starting_structure": "a calculated one from the Alexandria database"}, "values": {"sites": {"Au": {"isomer_shift_mm_per_s": null, "quadrupole_splitting_mm_per_s": 0.24, "Vzz_1e21_V_per_m2": 2.26, "asymmetry": 0, "Vzz_axis": "along c"}}}, "ground_state": {"method": "r²SCAN", "program": "dft", "energy_above_hull_meV_per_atom": 9, "magnetic_order": "none"}, "notes_on_the_results": {"notes": ["The parameters are for atoms at rest. Velocities are for the γ ray of 77.3 keV. The splitting has the sign of eQVzz, for the ground level's tabulated quadrupole moment Q of +547 mb (Stone, IAEA, INDC(NDS)-0833, 2021).", "At Au the isomer shift comes out as +0.56 mm/s.", "By Löwdin's projections in the DFT code, Au's d orbitals hold 9.72 electrons, and dxy + dx²−y² − (dxz + dyz)/2 − dz² is −0.01, with z along the axis of Vzz. These counts move charge from anions to cations, so they compare only between sites with like neighbours, and to about 0.03 electron. A positive imbalance makes Vzz more positive, but uneven p orbitals, which aren't counted, often outweigh it.", "The isomer shift is against a source in Pt, from the density at the nucleus by a straight line that is fitted to the measured shifts of 12 sites. It misses those by nearly a fifth of their range, so the shift isn't given as a value."]}, "run_times": {"this_property": ["r²SCAN single point with electric field gradients (8 atoms, 3,087 k-points): 79 s on 4 vCPUs (Intel Xeon).", "r²SCAN single point with electric field gradients on a coarser k-mesh as a check (8 atoms, 1,728 k-points): 41 s on 4 vCPUs (Intel Xeon).", "r²SCAN single point (8 atoms, 800 k-points): 23 s on 4 vCPUs (AMD EPYC).", "Together these used 9.5 vCPU-minutes."]}}